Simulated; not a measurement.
{"formula": "V6GeP", "space_group": "Pm-3", "property": "orbital make-up of the electronic states", "method": {"name": "r²SCAN, with Löwdin's projections of the states", "program": "our DFT code", "known_error": "In our tests on 61 crystals, our DFT code and VASP agreed within 0.05 eV on a centre and 1 point on a share nine times in ten, but another choice of orbitals often changes a share by 10 to 60% of itself, and typically moves a centre by 0.1 eV, or by 0.3 for an early metal's d and 0.7 for a metal's p."}, "notes": ["Our DFT code projects the states on free atoms' orbitals, made orthogonal by Löwdin's method, and our own script averages over energy, so counts and shares are approximate.", "A shell's centre is the mean energy of the middle 80% of its filled states, over all its element's atoms, and its marks are the means around their 10% and 90% points. Its count includes its share of the bonds, so a formally empty shell has one too.", "Energies are from the Fermi level, and states are counted down to −17 eV. A shell may have gaps between its marks, so its centre is a mean and needn't be a level. Weight in a distant band can pull a mark far out, and the centre too.", "Densities of states are of both spins, and are converged to about 5%, except beside narrow peaks and in dips. Those at the Fermi level are averaged over about 0.1 eV, so beside a steep edge they take in its tail.", "The rest of the states lies in shells that aren't named, such as most elements' outer s, or in no orbital, as between the atoms. Most metals' empty p shells aren't projected on, so their neighbours' counts and shares take in part of that weight."], "values": {"filled_shells": {"V 3d": {"electrons_per_atom": 4.1, "centre_eV": -1.52, "lower_mark_eV": -4.2, "upper_mark_eV": -0.2}, "Ge 4s": {"electrons_per_atom": 1.3, "centre_eV": -9.77, "lower_mark_eV": -10.0, "upper_mark_eV": -7.4}, "Ge 4p": {"electrons_per_atom": 3.3, "centre_eV": -3.62, "lower_mark_eV": -5.6, "upper_mark_eV": -1.4}, "P 3p": {"electrons_per_atom": 3.8, "centre_eV": -4.82, "lower_mark_eV": -5.9, "upper_mark_eV": -2.5}}, "states_at_the_fermi_level_per_eV_per_atom": 0.95, "mean_states_per_eV_per_atom_in_ranges_from_the_fermi_level": {"−1.5 to 0 eV": 1.17, "−0.3 to 0 eV": 1.62, "0 to 0.3 eV": 0.49, "0 to 1.5 eV": 0.53}, "shares_at_the_fermi_level_percent": {"V 3d": 89, "Ge 4p": 2, "P 3p": 1, "the rest": 9}, "states_at_the_fermi_level_per_eV_per_atom_of_its_element": {"V 3d": 1.13, "Ge 4s": 0.012, "Ge 4p": 0.12, "P 3p": 0.072}}, "structure": {"cell": {"a": 4.668}, "sites": [["V", "6f", 0.2575, 0, 0.5], ["Ge", "1a", 0, 0, 0], ["P", "1b", 0.5, 0.5, 0.5]], "relaxed_in": "r²SCAN", "starting_structure": "a calculated one, made by putting other elements into a structure from the Materials Project or the Crystallography Open Database and relaxing it with the learned potential PET-OMat"}, "ground_state": {"method": "r²SCAN", "program": "our DFT code", "energy_above_hull_meV_per_atom": 13, "magnetic_order": "none"}, "notes_on_the_results": {"notes": ["Within 1.5 eV of the Fermi level the density of states, per eV and atom and averaged over about 0.1 eV, is highest (1.61) at −0.15 eV. It stays above half of that from −0.88 to +0.08 eV. Within 1.5 eV of the Fermi level it is lowest (0.31) at +0.35 eV."]}, "run_times": {"this_property": ["Our DFT code, r²SCAN single point with density of states (8 atoms, 8×8×8 k-mesh, 14×14×14 k-mesh for the density of states): 27 s on 4 vCPUs (AMD EPYC)."]}}